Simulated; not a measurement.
{"formula": "Na2SbF6", "space_group": "P4_2/mnm", "property": "relaxed structure and formation energy", "method": {"name": "r²SCAN", "program": "dft", "known_error": "On oxides and halides in our tests, it missed measured formation enthalpies by 0.07 eV per atom and volumes by 1% on average. Its competing phases and elements may have used any of our builds. Put on one zero, their energies agreed within 0.13 meV per atom in nine of ten, but about one magnetic run in fifty ended in another state."}, "notes": ["A learned potential took the relaxation's first steps, and DFT finished it. No distortion of lower symmetry was looked for, except any that an order of spins or orbitals brings, so the crystal may be unstable against one.", "The values with spin–orbit coupling rest on a further run, with no atom moved and the spins started along c. All the others leave it out.", "The hull is built from a list of measured and predicted phases of these elements, in the same method. Most of those were relaxed by a learned potential and then loosely by DFT, which in a few left the potential's cell as it was.", "A label such as F1 counts that element's sites, in the structure's order.", "The formation energy is relative to bcc Na, rhombohedral Sb and F₂ molecules.", "Our list of phases has no other structure of this formula, so none was compared.", "Its gap is called direct or indirect in the zone of the magnetic cell, which is twice as large as the crystal's primitive cell and folds its bands.", "r²SCAN can choose the wrong magnetic order, or give one to a crystal that really has none."], "caution": "Some of these results are doubtful; see the notes after them.", "structure": {"cell": {"a": 5.096, "c": 10.254}, "sites": [["Na", "4e", 0, 0, 0.3356], ["Sb", "2a", 0, 0, 0], ["F", "4f", 0.2833, 0.2833, 0], ["F", "8j", 0.3123, 0.3123, 0.3508]], "relaxed_in": "r²SCAN", "before_relaxation": {"source": "a calculated one from the Alexandria database", "space_group": "P4_2/mnm", "cell": {"a": 5.193, "c": 10.421}, "sites": [["Na", "4e", 0, 0, 0.3358], ["Sb", "2a", 0, 0, 0], ["F", "4f", 0.2806, 0.2806, 0], ["F", "8j", 0.3134, 0.3134, 0.3522]]}}, "values": {"formation_energy_eV_per_atom": -2.67, "energy_above_hull_meV_per_atom": 104, "cohesive_energy_eV_per_atom": 3.78, "band_gap_eV": 0.51, "gap_is_direct": true, "least_direct_gap_eV": 0.51, "density_g_per_cm3": 3.51, "volume_Å3_per_atom": 14.79, "magnetic_order": "antiferromagnetic", "kind_of_order_is_decided_in_this_method": true, "net_moment_μB_per_formula_unit": 0.0, "formation_energy_with_spin_orbit_eV_per_atom": -2.665, "band_gap_with_spin_orbit_eV": 0.51, "dimensions_of_bonding": 3, "is_polar": false, "nearest_neighbours_Å": {"Sb–F": 2.04, "Na–F": 2.26}, "neighbours": {"Na": "6 F (2 at 2.26, 2 at 2.30 and 2 at 2.34 Å) [NaF₆ octahedron, angles 71 to 102°]", "Sb": "6 F at 2.04 Å [SbF₆ octahedron, angles 83 to 97°]", "F1": "1 Sb at 2.04 Å and 2 Na at 2.30 Å", "F2": "1 Sb at 2.04 Å and 2 Na at 2.26 and 2.34 Å"}, "shortest_distances_of_other_pairs_Å": {"Na–Na": 3.37, "Na–Sb": 3.44}, "lowest_mixture_of_other_formulas": [{"formula": "Na2SbF5", "space_group": "P2_12_12_1", "share_of_atoms": 0.444, "formation_energy_eV_per_atom": -2.776, "structure_is_from": "the Materials Project"}, {"formula": "NaSbF6", "space_group": "R-3", "share_of_atoms": 0.444, "formation_energy_eV_per_atom": -2.73, "structure_is_by_analogy": true}, {"formula": "NaF", "space_group": "Fm-3m", "share_of_atoms": 0.111, "formation_energy_eV_per_atom": -2.951, "structure_is_from": "the Materials Project"}], "energy_above_that_mixture_meV_per_atom": 104}, "notes_on_the_results": {"notes": ["Through its 6 F, Na shares edges with 1 Na and 1 Sb, and corners with 4 Na (Na–F–Na 121°) and 4 Sb. Through its 6 F, Sb shares edges with 2 Na, and corners with 8 Na.", "Where a spin is spread over several atoms, as here, the gap in r²SCAN was typically about half of HSE06's in our tests.", "By the formula's charges, its Sb has a partly filled s shell, so in the real crystal those ions may split into two valences, and have no moments. In our tests the lowest forms of BaBiO₃, SrBiO₃ and BiO₂ had two Bi sites and no moments."]}, "run_times": {"relaxation_and_ground_state": ["The learned potential PET-MAD, first guess at the structure, which DFT may not use (18 atoms): 13 s on 4 vCPUs (AMD EPYC).", "r²SCAN single point, 4 runs (18 atoms): from 5 s (64 k-points, light settings) to 8 s (64 k-points, spin-polarised, light settings) on 4 vCPUs (AMD EPYC), summing to 26 s.", "r²SCAN single point, 5 runs (spin-polarised): from 6 s (36 atoms, 32 k-points, light settings) to 26 s (36 atoms, 192 k-points) on 16 vCPUs (AMD EPYC), summing to 54 s.", "r²SCAN relaxation (18 atoms, 144 k-points, spin-polarised, 6 steps): 10 s on 16 vCPUs (AMD EPYC).", "r²SCAN single point with band energies, 3 runs (36 atoms, spin-polarised): from 11 s (36 k-points, bands at 13 k-points) to 32 s (192 k-points, bands at 71 k-points) on 16 vCPUs (AMD EPYC), summing to 62 s.", "r²SCAN+SOC single point with band energies (36 atoms, 36 k-points, bands at 13 k-points): 34 s on 16 vCPUs (AMD EPYC).", "Together these used 45 vCPU-minutes."]}}